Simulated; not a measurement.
{"formula": "In2AlSb3", "space_group": "I-4m2", "property": "electronic permittivity and Born charges", "method": {"name": "HSE06 perturbation theory, with the ions held, on the structure from r²SCAN+rVV10", "program": "dft", "known_error": "In our tests of HSE06 on 19 crystals without moments, the electronic permittivity was typically 2% from the measured one, and at worst 35% too low."}, "notes": ["The indices and the reflectance, at normal incidence, hold well below the gap and above the vibrations, and the polarisability is by Clausius and Mossotti's relation. A single permittivity is a mean over directions, and the single index and the reflectance follow from the mean electronic permittivity. The principal indices are listed lowest first, and the birefringence is their spread.", "Tensors have x along a and y in the plane of a and b, and a Born tensor is that of the atom at its site's listed position, with a row for each direction of the field. An element's sites are numbered in the structure's order.", "The structure's stability wasn't tested in HSE06.", "The values leave out spin–orbit coupling.", "The remaining notes are on the crystal's structure and ground state.", "Without spin–orbit coupling, a narrow gap in r²SCAN+rVV10 of a compound of Sb, Te, Hg or Tl can be too wide as well as too narrow.", "With spin–orbit coupling a gap in r²SCAN+rVV10 is usually too narrow, so it needn't be nearer the real one than the gap without."], "caution": "Some of these results are doubtful; see the notes after them.", "values": {"electronic_permittivity": 12.1, "refractive_index": 3.48, "principal_refractive_indices": [3.47, 3.479, 3.479], "birefringence": 0.009, "reflectance_below_the_gap": 0.306, "electronic_polarisability_Å3_per_formula_unit": 36.9, "electronic_permittivity_tensor": [[12.1, 0, 0], [0, 12.1, 0], [0, 0, 12.0]], "born_charges_e": [{"site": "In", "mean": 2.22, "tensor": [[2.13, 0, 0], [0, 2.25, 0], [0, 0, 2.29]]}, {"site": "Al", "mean": 1.89, "tensor": [[1.98, 0, 0], [0, 1.98, 0], [0, 0, 1.7]]}, {"site": "Sb1", "mean": -2.12, "tensor": [[-2.09, 0, 0], [0, -2.09, 0], [0, 0, -2.17]]}, {"site": "Sb2", "mean": -2.11, "tensor": [[-2.26, 0, 0], [0, -2.01, 0], [0, 0, -2.06]]}]}, "structure": {"cell": {"a": 4.519, "c": 19.214}, "sites": [["In", "4e", 0, 0, 0.3365], ["Al", "2a", 0, 0, 0], ["Sb", "2c", 0, 0.5, 0.25], ["Sb", "4f", 0, 0.5, 0.5762]], "relaxed_in": "r²SCAN+rVV10", "starting_structure": "a calculated one, made by putting other elements into a structure from the Materials Project or the Crystallography Open Database and relaxing it with the learned potential PET-OMat"}, "ground_state": {"method": "r²SCAN+rVV10", "program": "dft", "energy_above_hull_meV_per_atom": 8, "magnetic_order": "none"}, "notes_on_the_results": {"notes": ["Where the gap without exact exchange is narrow or closed, as it is here, HSE06's electronic permittivity can be far off."]}, "run_times": {"this_property": ["HSE06 single point (6 atoms, 75 k-points): 19 s on 16 vCPUs (AMD EPYC).", "HSE06 DFPT permittivity and Born charges with their ground state (6 atoms, 75 k-points, 1,344-point non-uniform k-mesh for the field's response in a reduced basis, 3×3×3 k-mesh for the exact exchange in that response): 37 min on 32 vCPUs (Intel Xeon).", "Together these used 20 vCPU-hours."]}}